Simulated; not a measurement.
{"formula": "Na2SrCeO4", "space_group": "P2/m", "property": "electric field gradients and quadrupole couplings", "method": {"name": "r²SCAN", "program": "dft", "known_error": "In our tests on 74 crystals, 83 quadrupole couplings of various elements lay typically 10% from the measured ones, and within 25% four times in five, though small ones can be far off."}, "notes": ["The gradients are for atoms at rest. Vzz is the tensor's principal value of largest size. A coupling is the size of eQVzz/h, for the isotope's tabulated quadrupole moment Q (Stone, IAEA, INDC(NDS)-0833, 2021). A site's number counts its element's sites in the structure's order.", "Spin–orbit coupling is left out, which can move the gradients at and beside Ce. In our tests it moved some heavy elements' by next to nothing, and Bi's in Bi₂Se₃ by over half.", "The remaining notes are on the crystal's structure and ground state.", "The gap in r²SCAN is typically 20 to 30% too narrow, by our tests."], "structure": {"cell": {"a": 5.868, "b": 3.569, "c": 6.191, "beta": 110.7}, "sites": [["Na", "1a", 0, 0, 0], ["Na", "1f", 0, 0.5, 0.5], ["Sr", "1e", 0.5, 0.5, 0], ["Ce", "1g", 0.5, 0, 0.5], ["O", "2m", 0.2853, 0, 0.7246], ["O", "2n", 0.2779, 0.5, 0.2779]], "relaxed_in": "r²SCAN", "starting_structure": "a calculated one from the Alexandria database"}, "values": {"sites": {"Na1": {"Vzz_1e21_V_per_m2": 0.75, "asymmetry": 0.22, "Vzz_axis": "at 76° to its shortest bond (to O)", "isotope": "23Na", "quadrupole_coupling_size_MHz": 1.89, "highest_NQR_line_MHz": 0.951}, "Na2": {"Vzz_1e21_V_per_m2": 0.52, "asymmetry": 0.2, "Vzz_axis": "at 64° to its shortest bond (to O)", "isotope": "23Na", "quadrupole_coupling_size_MHz": 1.31, "highest_NQR_line_MHz": 0.658}, "Sr": {"Vzz_1e21_V_per_m2": 8.63, "asymmetry": 0.7, "isotope": "87Sr", "quadrupole_coupling_size_MHz": 63.6, "highest_NQR_line_MHz": 10.2}, "Ce": {"Vzz_1e21_V_per_m2": 18.2, "asymmetry": 0.42}, "O1": {"Vzz_1e21_V_per_m2": 1.15, "asymmetry": 0.53, "isotope": "17O", "quadrupole_coupling_size_MHz": 0.71, "highest_NQR_line_MHz": 0.203}, "O2": {"Vzz_1e21_V_per_m2": -1.92, "asymmetry": 0.49, "isotope": "17O", "quadrupole_coupling_size_MHz": 1.19, "highest_NQR_line_MHz": 0.342}}}, "ground_state": {"method": "r²SCAN", "program": "dft", "energy_above_hull_meV_per_atom": 30, "magnetic_order": "none"}, "run_times": {"this_property": ["r²SCAN single point with electric field gradients (8 atoms, 320 k-points): 58 s on 4 vCPUs (Intel Xeon)."]}}